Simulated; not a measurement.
{"reaction": "Mg(allyl)2 → Mg(allyl) + allyl", "what": "Loss of allyl from bis(allyl)magnesium as a radical, in the gas", "ligands": {"allyl": "allyl"}, "about": "Each species is calculated as one uncharged molecule in vacuum, in its lowest form found, whatever its form in a real solid, liquid or vapour. Molecules are chosen to fill series, and some have never been made.", "series": ["Loss of allyl from M(allyl)2 as a radical, in the gas", "Loss of X from MgX2 as a radical, in the gas"], "method": {"program": "The DFT code, in Gaussian basis sets, with all electrons and scalar relativity (X2C).", "structures": "Shapes, conformers and spins were searched with the learned potential OrbMol-v2. The lowest few of each spin were then relaxed in PBE0-D3(BJ), which also gave the harmonic vibrations. That used x2c-TZVPPall on C and H, and the energies' basis on other atoms.", "energies": "Single points on those structures, each with a search for lower electronic states, in x2c-TZVPPall (quadruple zeta from K on) with added diffuse functions, and with no counterpoise correction. Open shells are unrestricted, and so is a singlet where that lowers it. Each species has the spin that is lowest in ωB97M-V, which is the main method. ωB97M(2) is a double hybrid.", "CCSD(T)": "On restricted Hartree–Fock orbitals, in x2c-TZVPPall, plus MP2's change on going to x2c-QZVPPall with added diffuse functions. Hf to Hg instead have cc-pwCVTZ-PP and cc-pwCVQZ-PP, with core potentials. The valence is correlated, with any shells just under it, and the rest is frozen. It isn't extrapolated to a complete basis. Where CCSD(T)'s reference wasn't Hartree–Fock's lowest determinant, both runs of MP2 kept that reference, by maximum overlap. ", "thermal_terms": "An ideal gas at 1 bar, of rigid rotors with PBE0-D3(BJ)'s unscaled harmonic vibrations. The entropy of modes under about 100 cm⁻¹ is damped by Grimme's formula. Only one conformer counts, so entropies and free energies of floppy molecules are rough. All the methods share these terms, and the spin–orbit shift.", "charges_and_bond_orders": "Intrinsic charges and spin populations come from the DFT code's own form of intrinsic atomic orbitals, and bond orders are Wiberg–Mayer indices in similar orbitals.", "spin_orbit_coupling": "Only degenerate radicals' first-order lowering is counted, from their PBE0 orbitals, or for a free atom from the DFT code's built-in PBE atom."}, "check_against_measurements": "This reaction counts as unchecked, as the check had too few cases like it. On 36 measured main-group bond enthalpies (nearly all to H, halogens or alkyls, and none of them to Ga or In), ωB97M-V is off by a mean of 10 kJ/mol (3.1%), and passes the marks that were set beforehand.", "check_of_the_search": "Of 139 random reactions that were searched again, with 2.5 times the effort and other random starts, 0 of 263 species and 2 of 32 saddles came out over 4 kJ/mol lower. The largest fall in a barrier was 41 kJ/mol (13%). The reaction enthalpies moved by a mean of 0.1 kJ/mol (0.04%). That leaves out 1 whose repeat hadn't ended.", "doubts": ["Some of these results are doubtful; see the notes after them."], "products_less_reactants": {"enthalpy_at_298_K_kJ_per_mol": {"ωB97M-V": 225.2, "PBE0-D3(BJ)": 204.4, "r²SCAN-D4": 198.3, "ωB97M(2)": 210.1, "CCSD(T)": 214.2}, "agreement": "The 5 values agree on its sign. They span 27 kJ/mol, or 12% of ωB97M-V's.", "its_parts_kJ_per_mol": {"ωB97M-V electronic energy": 232.2, "spin–orbit shift": 0.0, "PBE0-D3(BJ) zero-point energy": -7.5, "heating to 298 K": 0.5}, "PBE0-D3(BJ)_entropy_at_298_K_J_per_mol_K": 169, "ωB97M-V_Gibbs_energy_at_1_bar_kJ_per_mol": {"298 K": 175, "500 K": 139, "700 K": 103}, "D3(BJ)_dispersion's_part_of_PBE0's_value_kJ_per_mol": 8.8}, "the_broken_bond_in_PBE0-D3(BJ)": {"ligand": "allyl", "binds": "by 3 of its 3 possible donor atoms", "distances_Å": {"Mg–C": [2.221, 2.222, 2.309]}, "sum_of_those_bonds'_orders": 0.38, "ligand's_intrinsic_charge_e": -0.86, "ligand's_Bader_charge_e": -0.84, "electronic_energy_to_part_the_unrelaxed_fragments_kJ_per_mol": 237, "their_relaxation_afterwards_kJ_per_mol": {"the rest": -1, "the ligand": -25}}, "ceilings_on_the_rate": {"method": "A rough ceiling, as no path was searched: the equilibrium constant, times the rate at which the two products would rejoin if every collision of hard spheres 5 Å across did so, and at most kT/h. A barrier to rejoining, a change of spin or the need to line up makes the real rate lower, perhaps by powers of ten. It's the forward rate alone, in the high-pressure limit, so a small molecule at a reactor's pressure can be far slower, and a surface far faster. The rates aren't checked against measurements, and an error of 10 kJ/mol changes one 8-fold at 300 °C. The methods share their entropies, whose error can be tenfold too, and isn't in the spread.", "200 °C": {"log10_of_the_rate_per_s": {"ωB97M-V": -6.0, "PBE0-D3(BJ)": -3.7, "r²SCAN-D4": -3.0, "ωB97M(2)": -4.3, "CCSD(T)": -4.7}, "spread_across_methods_in_powers_of_ten": 3.0, "in_ωB97M-V": {"set_by": "the products' parting", "ΔH_kJ_per_mol": 223, "log10_of_the_prefactor_of_exp(−ΔH/RT)_per_s": 18.7}}, "300 °C": {"log10_of_the_rate_per_s": {"ωB97M-V": -1.6, "PBE0-D3(BJ)": 0.3, "r²SCAN-D4": 0.8, "ωB97M(2)": -0.2, "CCSD(T)": -0.6}, "spread_across_methods_in_powers_of_ten": 2.4, "in_ωB97M-V": {"set_by": "the products' parting", "ΔH_kJ_per_mol": 222, "log10_of_the_prefactor_of_exp(−ΔH/RT)_per_s": 18.6}}, "400 °C": {"log10_of_the_rate_per_s": {"ωB97M-V": 1.5, "PBE0-D3(BJ)": 3.1, "r²SCAN-D4": 3.5, "ωB97M(2)": 2.6, "CCSD(T)": 2.3}, "spread_across_methods_in_powers_of_ten": 2.1, "in_ωB97M-V": {"set_by": "the products' parting", "ΔH_kJ_per_mol": 220, "log10_of_the_prefactor_of_exp(−ΔH/RT)_per_s": 18.6}}}, "species": [{"species": "Mg(allyl)2", "name": "bis(allyl)magnesium", "formula": "C6H10Mg", "spin": "singlet", "starts_relaxed": {"by the learned potential": 32, "by DFT, until clearly higher": 2}, "in_PBE0-D3(BJ)": {"bonds_to_the_centre": [{"ligand": "allyl", "count": 2, "binds": "by 3 of its 3 possible donor atoms", "distances_Å": {"Mg–C": [2.221, 2.222, 2.309]}, "sum_of_those_bonds'_orders": 0.38, "ligand's_intrinsic_charge_e": -0.86}], "angles_degrees": {"allyl–Mg–allyl": [173]}, "centre's_charge_e": {"intrinsic": 1.73, "Bader": 1.68}, "dipole_moment_D": 0.53, "highest_filled_level_eV": -5.74, "orbital_gap_eV": 4.89, "zero_point_energy_kJ_per_mol": 360.0, "entropy_at_298_K_J_per_mol_K": 389, "strongest_harmonic_infrared_bands_[cm⁻¹,km/mol]": [[691, 224], [762, 73], [792, 354], [1268, 90], [1563, 369]], "atoms_Å": "Mg 0.000 0.000 0.000; C -1.078 1.999 -0.412; C -1.911 0.919 -0.663; C -1.629 -0.181 -1.498; H -1.368 2.763 0.293; H -0.315 2.277 -1.141; H -2.764 0.805 0.007; H -2.364 -0.967 -1.601; H -0.991 -0.019 -2.368; C 0.577 -1.245 1.857; C 1.672 -0.559 1.352; C 2.140 -0.591 0.022; H 0.267 -1.104 2.882; H 0.236 -2.158 1.369; H 2.074 0.234 1.982; H 2.003 -1.508 -0.551; H 3.004 0.000 -0.246"}}, {"species": "Mg(allyl)", "name": "(allyl)magnesium", "formula": "C3H5Mg", "spin": "doublet", "⟨S²⟩_in_ωB97M-V": 0.752, "starts_relaxed": {"by the learned potential": 24, "by DFT, until clearly higher": 1}, "in_PBE0-D3(BJ)": {"bonds_to_the_centre": [{"ligand": "allyl", "count": 1, "binds": "by 3 of its 3 possible donor atoms", "distances_Å": {"Mg–C": [2.268, 2.287, 2.288]}, "sum_of_those_bonds'_orders": 0.39, "ligand's_intrinsic_charge_e": -0.94}], "centre's_charge_e": {"intrinsic": 0.94, "Bader": 0.89}, "centre's_intrinsic_spin_population": 0.9, "dipole_moment_D": 0.58, "highest_filled_level_eV": -4.98, "orbital_gap_eV": 2.83, "zero_point_energy_kJ_per_mol": 178.7, "entropy_at_298_K_J_per_mol_K": 300, "strongest_harmonic_infrared_bands_[cm⁻¹,km/mol]": [[681, 58], [794, 125], [1046, 29], [1256, 46], [1547, 99]], "atoms_Å": "Mg 0.000 0.000 0.000; C -0.112 2.239 -0.453; C 0.706 1.630 -1.410; C 0.375 0.522 -2.196; H -1.194 2.213 -0.583; H 0.265 3.064 0.135; H 1.764 1.887 -1.367; H 1.105 0.100 -2.871; H -0.667 0.354 -2.468"}}, {"species": "allyl", "name": "allyl radical", "formula": "C3H5", "smiles": "[CH2]C=C", "spin": "doublet", "⟨S²⟩_in_ωB97M-V": 0.783}], "notes_on_the_results": {"doubts": ["The DFT code warned of allyl in CCSD(T) (reference not lowest), so that method's value is less sure."]}, "run_times": ["search over shapes, conformers and spins, with the learned potential OrbMol-v2, 3 runs (8 to 17 atoms): 22 to 100 s each on 4 vCPUs (AMD EPYC).", "PBE0-D3(BJ) relaxations and vibrations, in the DFT code (17 atoms): 114 s on 8 vCPUs (AMD EPYC).", "single points in four functionals, with PBE0's charges and bond orders, in the DFT code (17 atoms): 79 s on 8 vCPUs (AMD EPYC).", "PBE0-D3(BJ) relaxations and vibrations, in the DFT code, 2 runs (8 to 9 atoms): 36 to 77 s each on 4 vCPUs (AMD EPYC).", "single points in four functionals, with PBE0's charges and bond orders, in the DFT code, 2 runs (8 to 9 atoms): 14 to 59 s each on 4 vCPUs (AMD EPYC).", "CCSD(T) in a triple-zeta basis, and MP2 in a quadruple-zeta one, in the DFT code (17 atoms): 213 s on 16 vCPUs (AMD EPYC).", "CCSD(T) in a triple-zeta basis, and MP2 in a quadruple-zeta one, in the DFT code, 3 runs (8 to 9 atoms): 27 to 68 s each on 8 vCPUs (AMD EPYC).", "PBE0-D3(BJ) single points of the two unrelaxed fragments, in the DFT code (9 atoms): 8 s on 4 vCPUs (AMD EPYC)."]}